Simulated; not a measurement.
{"formula": "Sc2RuBi", "space_group": "P4/mmm", "property": "Bader charges", "method": {"name": "r²SCAN, with Bader's analysis of the density", "program": "our DFT code", "known_error": "In our tests on over 100 crystals, our DFT code's and VASP's mean charges of an element differed by 0.01 e in the median, and by about 0.3 e at most, in perchlorates, where our DFT code's match a calculation with all the electrons."}, "notes": ["A Bader charge is not an oxidation state: in a salt it's usually smaller, and in an alloy it also counts how the atoms share the space.", "Our own script averages the atoms' charges, and gives any maximum of the density on a bond between two like atoms of a non-metal or metalloid to those atoms.", "Electrons between the atoms, as in an electride, count as an atom's unless the density has a maximum there.", "The values leave out spin–orbit coupling."], "values": {"mean_charges_e": {"Sc": 1.44, "Ru": -1.98, "Bi": -0.91}, "mean_basin_volumes_Å3": {"Sc": 12.1, "Ru": 26.6, "Bi": 33.9}}, "structure": {"cell": {"a": 3.265, "c": 7.939}, "sites": [["Sc", "2g", 0, 0, 0.1931], ["Ru", "1c", 0.5, 0.5, 0], ["Bi", "1d", 0.5, 0.5, 0.5]], "relaxed_in": "r²SCAN", "starting_structure": "a calculated one from the Alexandria database"}, "ground_state": {"method": "r²SCAN", "program": "our DFT code", "energy_above_hull_meV_per_atom": 124, "magnetic_order": "none"}, "run_times": {"this_property": ["Our DFT code, r²SCAN single point with Bader charges (4 atoms, 2,400 k-points): 15 s on 4 vCPUs (AMD EPYC)."]}}